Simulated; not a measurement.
{"formula": "CaBi2Cu2O4Se2", "space_group": "I4/mmm", "property": "Bader charges", "method": {"name": "r²SCAN+rVV10, with Bader's analysis of the density", "program": "our DFT code", "known_error": "In our tests on over 100 crystals, our DFT code's and VASP's mean charges of an element differed by 0.01 e in the median, and by about 0.3 e at most, in perchlorates, where our DFT code's match a calculation with all the electrons."}, "notes": ["A Bader charge is not an oxidation state: in a salt it's usually smaller, and in an alloy it also counts how the atoms share the space.", "Our own script averages the atoms' charges, and gives any maximum of the density on a bond between two like atoms of a non-metal or metalloid to those atoms.", "Electrons between the atoms, as in an electride, count as an atom's unless the density has a maximum there.", "The values leave out spin–orbit coupling.", "The remaining notes are on the crystal's structure and ground state.", "r²SCAN binds monovalent Cu in oxides too weakly against divalent Cu and the metal, by about 0.1 eV for each Cu atom in our test against measurement. So it makes Cu₂O unstable against CuO and Cu, though the real one is stable."], "values": {"mean_charges_e": {"Ca": 1.62, "Bi": 1.83, "Cu": 0.44, "O": -1.23, "Se": -0.61}, "mean_basin_volumes_Å3": {"Ca": 11.1, "Bi": 21.4, "Cu": 12.8, "O": 14.0, "Se": 27.0}}, "structure": {"cell": {"a": 3.839, "c": 25.707}, "sites": [["Ca", "2a", 0, 0, 0], ["Bi", "4e", 0, 0, 0.4038], ["Cu", "4d", 0, 0.5, 0.25], ["O", "8g", 0, 0.5, 0.0571], ["Se", "4e", 0, 0, 0.1921]], "relaxed_in": "r²SCAN+rVV10", "starting_structure": "a calculated one from the Alexandria database"}, "ground_state": {"method": "r²SCAN+rVV10", "program": "our DFT code", "energy_above_hull_meV_per_atom": 53, "magnetic_order": "none"}, "run_times": {"this_property": ["Our DFT code, r²SCAN+rVV10 single point with Bader charges (11 atoms, 484 k-points): 24 s on 4 vCPUs (AMD EPYC)."]}}